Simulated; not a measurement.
{"formula": "CaZnF4", "space_group": "I4_1/a", "property": "elastic stiffness", "method": {"name": "r²SCAN, from the stresses under strains of about 1% with the atoms relaxed, at 0 K", "program": "dft", "known_error": "In our tests of r²SCAN on semiconductors and insulators without moments, the bulk modulus was typically 6% from the measured one (167 crystals), and the shear modulus 4%, mostly too high (57)."}, "notes": ["The constants are the independent ones, in Voigt's notation, with x along a and y in the plane of a and b.", "The first three moduli are a polycrystal's, as Hill's means of Reuss's and Voigt's bounds, and they give the sound speeds and the Debye temperature. The hydrostatic bulk modulus is a single crystal's, in the limit of zero pressure. The minimum conductivity is Cahill's estimate of what vibrations alone would carry in the same solid fully disordered, at high temperature, and isn't the crystal's.", "An elastically stable crystal can still have unstable vibrations.", "The remaining notes are on the crystal's structure and ground state.", "The gap of a halide in r²SCAN is typically 25 to 35% too narrow, by our tests."], "caution": "Some of these results are doubtful; see the notes after them.", "values": {"bulk_modulus_GPa": 77.8, "shear_modulus_GPa": 18.4, "young_modulus_GPa": 51.1, "poisson_ratio": 0.39, "elastically_stable": true, "elastic_constants_GPa": {"C11": 132, "C12": 64.6, "C13": 47.0, "C33": 122, "C44": 23.7, "C66": 9.7, "C16": 14.6}, "density_g_per_cm3": 3.97, "hydrostatic_bulk_modulus_GPa": 77.5, "bulk_modulus_bounds_GPa": [77.5, 78.2], "shear_modulus_bounds_GPa": [10.1, 26.6], "universal_anisotropy_index": 8.1, "bulk_over_shear_modulus": 4.23, "young_moduli_along_x_y_z_GPa": [41.2, 41.2, 99.8], "linear_compressibilities_along_x_y_z_per_TPa": [3.83, 3.83, 5.24], "longitudinal_sound_speed_km_per_s": 5.08, "transverse_sound_speed_km_per_s": 2.15, "mean_sound_speed_km_per_s": 2.43, "debye_temperature_K": 311, "minimum_lattice_thermal_conductivity_W_per_m_K": 0.96}, "structure": {"origin_choice": 2, "cell": {"a": 5.256, "c": 10.988}, "sites": [["Ca", "4a", 0, 0.25, 0.125], ["Zn", "4b", 0, 0.25, 0.625], ["F", "16f", 0.1795, 0.0095, 0.2857]], "relaxed_in": "r²SCAN", "starting_structure": "a measured one from the Crystallography Open Database"}, "ground_state": {"method": "r²SCAN", "program": "dft", "energy_above_hull_meV_per_atom": 13, "magnetic_order": "none"}, "notes_on_the_results": {"notes": ["The crystal is so anisotropic that its polycrystal's shear modulus, and what follows from that, is only a rough guide.", "The remaining notes are on the crystal's structure and ground state.", "Learned potentials relaxed some other structures of this formula and put them higher, and DFT didn't calculate them, so one may still be lower."]}, "run_times": {"this_property": ["r²SCAN relaxation in a fixed cell for the elastic constants, 4 runs (12 atoms, 128 k-points): from 8 s to 12 s (both of those: 5 steps) on 16 vCPUs (AMD EPYC), summing to 40 s.", "r²SCAN relaxation in a fixed cell for the elastic constants (12 atoms, 128 k-points, 1 step): 7 s on 4 vCPUs (AMD EPYC).", "Together these used 11 vCPU-minutes."]}}